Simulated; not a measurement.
{"formula": "BeZnGe2As4", "space_group": "I-4", "property": "point defect", "of": {"defect": "Be on Ge's site", "site": ["Ge", "2b", 0, 0, 0.5]}, "method": {"name": "HSE06 supercell at one k-point, with the atoms held where r²SCAN left them after a search in PBEsol, and corrected for its size", "program": "VASP 6.6.1, with our DFT code for the band gap and the permittivities, and pydefect 0.10.1 for the correction"}, "notes": ["Charges from 0 to −2 were calculated, in a supercell of 48 atoms whose images lie 10.3 Å apart. There, at one mean-value k-point, away from Γ, VASP relaxed nine defect structures with PBEsol, and then, with r²SCAN, the best at each charge that the defect held. A relaxation stops, often at its first step in the second functional, once it is predicted to gain under 4 meV more in the first or 8 meV in the second, and that gain is counted. One that runs out of steps may have up to 50 meV left. The size correction (after Kumagai and Oba) uses a static permittivity of 13.4 to 13.7 by axis. Of two sites it is on the one that is lowest at a charge of −2, by 0.06 eV in PBEsol. Its other charges were started only there, and on another site its levels may differ.", "Only the nearest neighbours are listed, so longer bonds may be left out.", "A shallow level's depth isn't the hybrid's own, since the model takes its mass and permittivity from the study in r²SCAN."], "caution": "Some of these results are doubtful; see the notes after them.", "values": {"host_band_gap_eV": 1.3, "stable_charges": [0, -1, -2], "further_charges_may_be_stable": true, "transition_levels": [{"charges": "0/-1", "above_valence_band_eV": 0.03, "below_conduction_band_eV": 1.28, "kind": "shallow acceptor"}, {"charges": "-1/-2", "above_valence_band_eV": 0.1, "below_conduction_band_eV": 1.2, "kind": "shallow acceptor"}]}, "structure": {"cell": {"a": 5.53, "c": 11.049}, "sites": [["Be", "2a", 0, 0, 0], ["Zn", "2c", 0, 0.5, 0.25], ["Ge", "2b", 0, 0, 0.5], ["Ge", "2d", 0, 0.5, 0.75], ["As", "8g", 0.2363, 0.2369, 0.12]], "relaxed_in": "r²SCAN", "starting_structure": "a calculated one from the Open Quantum Materials Database"}, "ground_state": {"method": "r²SCAN", "program": "our DFT code", "energy_above_hull_meV_per_atom": 9, "magnetic_order": "none"}, "notes_on_the_results": {"notes": ["VASP then ran HSE06 on two of the defect's structures and on the perfect cell, with the atoms held. Those are the states that were stable in r²SCAN or might become so, and the hybrid hasn't tested any other charge. The valence-band top is the perfect cell's highest level, moved by r²SCAN's step from its k-point to the true top, and the gap of 1.3 eV is HSE06's by our DFT code.", "As the Fermi level rises through the gap, the defect's charge goes from 0 to −1, then −2. (0/−1) is shallow: no deeper state of its hole was found, and a hydrogen-like model with a calculated band mass of 0.35 free-electron masses binds it by roughly 0.026 eV. (−1/−2) is shallow: no deeper state of its hole was found, and a hydrogen-like model with a calculated band mass of 0.35 free-electron masses binds it by roughly 0.1 eV. No positive state was found to be stable in the gap.", "Counting from the valence-band top, the study from r²SCAN's energies, in the same gap, has (0/−1) shallow, about 0.026 eV from the valence-band top by a hydrogen-like model; (−1/−2) shallow, about 0.1 eV from the valence-band top by a hydrogen-like model.", "At a charge of −2, it has 4 As at 2.28 Å, where Ge had 4 As at 2.45 Å.", "In HSE06 some of the charge is in a band at a charge of −1, so that state is left out.", "No run was made at a positive charge, since the search stops where PBEsol shows no level of the defect's own for more holes, so such a state isn't ruled out.", "These further numbers aren't settled. A state at a charge of −1 isn't counted, since some of the charge is in a band. If it is counted, then by HSE06's own states, at −1 and −2, (−1/−2) lies 0.44 eV above the valence-band top. The energy of so spread a hole depends on the cell. At its one k-point, the perfect crystal's highest filled level lies 0.20 eV below the valence-band top, and the hole gains up to 0.13 eV by exchange with itself.", "The remaining notes are on the crystal's structure and ground state.", "At its size, the gap in r²SCAN is typically 20 to 40% too narrow, by our tests, and can be under half the real one."], "on_the_method": {"known_error": "This sort of defect wasn't checked systematically, but donors' levels deeper than 0.1 eV were 0.3 eV from measured ones on average, and anion vacancies' 0.5 eV."}}, "run_times": {"this_property": ["Our DFT code, r²SCAN single point (8 atoms, 4×4×4 k-mesh): 8 s on 4 vCPUs (AMD EPYC).", "Our DFT code, HSE06 single point with band energies (8 atoms, 5×5×5 k-mesh, bands at 3 k-points): 98 s on 16 vCPUs (AMD EPYC).", "Our DFT code, r²SCAN single point with band energies (8 atoms, 128 k-points, bands at 4 k-points): 11 s on 4 vCPUs (AMD EPYC).", "Our DFT code, r²SCAN DFPT Γ-point phonons, permittivity and Born charges with their ground state (8 atoms, 128 k-points, 432-point k-mesh for the density and further k-points of its own for the field's response): 2.1 min on 16 vCPUs (AMD EPYC).", "pydefect, finite-size charge corrections, 9 runs: 2 to 3 s each on 4 vCPUs (AMD EPYC), summing to 21 s.", "Its runs, timed or not, include those on the perfect crystal, and the semilocal search for the defect's structures."]}}